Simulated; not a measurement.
{"material": "amorphous Sn₅₂Ge₂₈W₂₀ oxide", "nominal_atomic_percent": {"Ge": 8.75, "O": 68.75, "Sn": 16.25, "W": 6.25}, "how_its_cells_were_made": "The learned potential PET-MAD-S 1.6 cooled 6 melts of about 100 atoms (starting temperature 3400 to 3800 K) at 75 to 84 K/ps, with its pressure corrected to DFT's, to 45% of their starting temperature, and then to 300 K in a few ps. VASP, in r²SCAN+rVV10 without spin, then relaxed each glass's atoms and volume at 0 K. Springs kept the hot anions from pairing. So fast a quench leaves more disorder than a real glass has, and the composition may really crystallise or unmix.", "cell": "Number 5 of 6. One cell's values scatter about the glass's.", "atoms_in_the_cell": {"Ge": 9, "O": 68, "Sn": 16, "W": 6}, "structure": {"method": "A learned potential's quench, last relaxed in r²SCAN+rVV10 by our DFT code.", "cubic_cell_side_angstrom": 11.191, "positions_angstrom": {"Ge": [[5.98, 0.46, 0.35], [9.43, 4.96, 5.25], [3.88, 9.43, 0.19], [4.65, 5.86, 7.16], [1.73, 9.82, 9.16], [5.37, 7.36, 3.47], [7.27, 8.96, 9.57], [3.47, 10.45, 6.67], [8.87, 2.23, 2.9]], "O": [[6.49, 1.69, 10.42], [3.4, 9.68, 1.84], [0.83, 11.17, 8.58], [8.41, 2.96, 9.07], [1.2, 6.25, 4.83], [2.36, 10.22, 10.78], [6.76, 7.4, 10.6], [8.01, 4.01, 4.98], [1.87, 2.4, 4.18], [8.34, 9.25, 11.03], [7.75, 9.92, 6.18], [10.74, 3.73, 5.06], [7.42, 10.73, 9.04], [10.27, 3.9, 11.08], [2.91, 4.88, 3.54], [1.89, 3.55, 6.73], [5.9, 7.94, 1.88], [0.57, 5.26, 9.06], [7.4, 11.19, 1.24], [9.66, 0.97, 1.92], [9.58, 6.43, 4.37], [10.73, 6.46, 0.09], [10.81, 2.59, 7.89], [3.12, 1.0, 6.61], [5.17, 10.3, 6.27], [2.36, 2.63, 9.19], [2.92, 5.56, 10.2], [0.97, 8.35, 3.34], [0.59, 0.96, 5.92], [4.93, 7.23, 6.15], [3.73, 7.73, 3.8], [5.38, 4.78, 0.53], [3.0, 3.39, 1.11], [2.28, 10.1, 5.41], [8.65, 6.08, 1.56], [9.2, 0.61, 10.42], [7.19, 2.45, 2.59], [4.85, 3.26, 3.21], [10.89, 10.09, 0.78], [5.97, 2.07, 5.11], [7.78, 6.98, 6.71], [3.57, 6.14, 1.55], [3.84, 7.94, 10.51], [3.19, 9.62, 8.16], [9.66, 3.73, 2.49], [9.13, 1.41, 4.43], [5.0, 4.42, 6.26], [0.53, 5.4, 2.23], [4.81, 1.03, 1.45], [5.38, 10.18, 10.79], [1.21, 11.16, 3.07], [8.5, 1.19, 7.05], [8.71, 9.15, 2.28], [5.42, 5.6, 8.71], [9.59, 5.08, 7.02], [5.78, 5.64, 3.43], [0.89, 8.31, 9.29], [9.06, 5.89, 9.24], [1.65, 7.73, 1.03], [6.82, 11.07, 4.04], [8.77, 8.48, 8.66], [10.7, 7.52, 6.89], [2.93, 5.95, 7.41], [5.99, 8.58, 8.45], [3.81, 0.57, 3.97], [6.15, 1.53, 7.8], [10.01, 9.42, 4.79], [6.66, 8.21, 4.45]], "Sn": [[6.32, 8.52, 6.51], [6.77, 0.53, 6.06], [2.33, 4.47, 8.55], [10.06, 4.13, 9.04], [6.06, 4.09, 4.67], [4.94, 6.31, 10.48], [7.72, 7.78, 1.16], [11.01, 7.75, 4.89], [10.08, 1.97, 6.06], [2.19, 6.74, 2.93], [1.52, 1.64, 7.71], [1.6, 4.26, 4.92], [8.18, 9.58, 4.15], [1.38, 9.6, 1.75], [1.34, 6.8, 10.47], [5.61, 1.31, 3.23]], "W": [[7.53, 1.37, 8.92], [9.21, 6.97, 7.78], [4.13, 4.4, 1.87], [2.11, 0.62, 4.47], [9.22, 10.86, 0.7], [10.22, 5.12, 1.26]]}}, "density": {"method": "The volume that VASP's r²SCAN+rVV10 gave after the learned potential's quench.", "known_error": "It was 4% from the measured density (root mean square) in 45 oxide glasses and dense films.", "g_per_cm3": 5.62}, "thermal_conductivity": {"method": "Calculated by the harmonic theory of Allen and Feldman, in r²SCAN+rVV10 without spin, by our plane-wave PAW DFT code. That relaxed the cell's atoms again at its volume, to 0.003 eV/Å, and found its force constants by perturbation theory, at 500 eV and Γ. They were interpolated to 4×4×4 wavevectors, with the long-ranged forces of the Born charges. A mode's diffusivity sums its couplings to the others by the heat flux, and we gave that sum's delta function a Gaussian's standard deviation of 1.1 meV, which is four spacings of the lower half of the modes. The modes have Bose–Einstein statistics, and the structure is frozen at every temperature. Anharmonicity, the long free paths of sound waves, any electrons' heat and a film's interfaces are left out.", "known_error": "It usually reads low, and it failed its check on films. For about 55 bulk oxide glasses at room temperature, it gave a median 0.8 of the measured value, and 0.65 to 1.1 for eight in ten. About a quarter of those were measured as diffusivities, which we multiplied by our own heat capacities. For 19 oxide and nitride films the median was 0.8 too, but that range was 0.5 to 1.6, and it predicted the changes between one laboratory's films no better than assuming none. In–Zn and In–Ga–Zn oxides read 0.45 to 0.75, and no oxide of Hf or Zr could be checked. Other temperatures are nearly unchecked, and the cold values can be much lower still, as Si₃N₄'s was at 100 K.", "at_300_k_w_per_m_k": 0.556, "along_x_y_and_z_at_300_k_w_per_m_k": [0.506, 0.58, 0.582], "by_temperature_w_per_m_k": {"100 K": 0.323, "150 K": 0.417, "200 K": 0.479, "250 K": 0.523, "300 K": 0.556, "400 K": 0.599, "500 K": 0.624, "600 K": 0.64}}, "dielectric_response": {"method": "Perturbation theory in r²SCAN+rVV10 by our DFT code, on a shifted 2×2×2 mesh, with the ions' part from the harmonic modes at Γ. One soft mode can dominate that part in a cell.", "known_error": "These weren't themselves checked against measurements. In 356 oxide cells both constants were a median 2% above those of a method in VASP, whose static constant erred by about 25% against measured oxides. That one was 1.6 to 1.8 times too high for five of nine films with much La or Zr, and only 0.4 to 0.6 of the four highest measured constants, those of Nb₂O₅, SrTa₂O₆, LaLuO₃ and a bismuth borate.", "electronic_dielectric_constant": 3.64, "static_dielectric_constant": 11.2, "mean_born_charges_e": {"Ge": 3.59, "O": -1.95, "Sn": 4.16, "W": 5.64}}, "run_times": ["r²SCAN+rVV10 relaxation, perturbation theory with a field and Allen–Feldman sums in our DFT code (99 atoms): 603 s on 16 vCPUs (AMD EPYC)."]}